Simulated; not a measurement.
{"formula": "La2Sn3Bi3", "space_group": "Pmmm", "property": "plasma frequency and Fermi velocity", "method": {"name": "r²SCAN+rVV10", "program": "The DFT code and BoltzTraP2 26.3.1", "known_error": "In our tests on 28 metals, its plasma frequencies missed the measured ones by 13% in the median and were mostly too high, most of all in the magnets Fe and FeSn, at 1.7 and 2.6 times the measured."}, "notes": ["BoltzTraP2 interpolated the bands from 2730 irreducible k-points. The sums over the Fermi surface are at 300 K, without spin–orbit coupling. The plasma frequency is Drude's, unscreened. All electrons are taken to have one mean free path λ, which isn't calculated. Correlations that make electrons heavier are left out."], "structure": {"cell": {"a": 4.667, "b": 4.935, "c": 10.128}, "sites": [["La", "2q", 0, 0, 0.2427], ["Sn", "1b", 0.5, 0, 0], ["Sn", "1e", 0, 0.5, 0], ["Sn", "1g", 0, 0.5, 0.5], ["Bi", "1d", 0.5, 0, 0.5], ["Bi", "2t", 0.5, 0.5, 0.2418]], "relaxed_in": "r²SCAN+rVV10", "starting_structure": "a calculated one, made by putting other elements into a structure from the Materials Project or the Crystallography Open Database and relaxing it with the learned potential PET-OMat"}, "values": {"plasma_frequency_eV": 6.1, "rms_fermi_velocity_1e5_m_per_s": 8.14, "resistivity_times_mean_free_path_1e-16_ohm_m2": 11.8, "lowest_plasma_frequency_eV": 5.9, "highest_plasma_frequency_eV": 6.42, "resistivity_times_mean_free_path_along_best_axis_1e-16_ohm_m2": 11.3, "resistivity_times_mean_free_path_along_worst_axis_1e-16_ohm_m2": 12.1}, "ground_state": {"method": "r²SCAN+rVV10", "program": "dft", "energy_above_hull_meV_per_atom": 57, "magnetic_order": "none"}, "notes_on_the_results": {"notes": ["The plasma frequency is 6.42 eV along c, 5.98 along b and 5.90 along a, with a root mean square of 6.10. On their own k-mesh, these sums have 0.63 states per eV and atom at the Fermi level.", "The resistivity times λ is 11.3 × 10⁻¹⁶ Ω m² along c, 11.9 along b and 12.1 along a, with a harmonic mean of 11.8."]}, "run_times": {"this_property": ["r²SCAN+rVV10 single point with band energies, 10 runs (8 atoms, 196 k-points): from 11 s (bands at 69 k-points) to 39 s (bands at 1,365 k-points) on 16 vCPUs (AMD EPYC), summing to 3.6 min.", "BoltzTraP2, band interpolation and Boltzmann transport, 5 runs (8 atoms, 6 bands): from 7 s (69 irreducible k-points) to 41 s (2,730 irreducible k-points) on 4 vCPUs (AMD EPYC), summing to 79 s.", "Together these used 63 vCPU-minutes."]}}